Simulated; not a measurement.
{"material": "amorphous B₅₀Mg₄₀Si₁₀ oxide", "nominal_atomic_percent": {"B": 21.28, "Mg": 17.02, "O": 57.45, "Si": 4.26}, "how_its_cells_were_made": "The learned potential PET-MAD-S 1.6 cooled 6 melts of about 99 atoms (starting temperature 2900 to 3100 K) at 79 to 86 K/ps, with its pressure corrected to DFT's, to 45% of their starting temperature, and then to 300 K in a few ps. VASP, in r²SCAN+rVV10 without spin, then relaxed each glass's atoms and volume at 0 K. Springs kept the hot anions from pairing. So fast a quench leaves more disorder than a real glass has, and the composition may really crystallise or unmix.", "caution": "Some of these results are doubtful; see the notes after them.", "cells": 6, "density": {"method": "The volume that VASP's r²SCAN+rVV10 gave after the learned potential's quench.", "known_error": "It was 4% from the measured density (root mean square) in 45 oxide glasses and dense films.", "g_per_cm3": 2.47}, "thermal_conductivity": {"method": "Calculated by the harmonic theory of Allen and Feldman, in r²SCAN+rVV10 without spin, by our plane-wave PAW DFT code. That relaxed each cell's atoms again at its volume, to 0.003 eV/Å, and found its force constants by perturbation theory, at 500 eV and Γ. They were interpolated to 4×4×4 wavevectors, with the long-ranged forces of the Born charges. A mode's diffusivity sums its couplings to the others by the heat flux, and we gave that sum's delta function a Gaussian's standard deviation of 1.5 to 1.6 meV, which is four spacings of the lower half of the modes. The modes have Bose–Einstein statistics, and the structure is frozen at every temperature. Anharmonicity, the long free paths of sound waves, any electrons' heat and a film's interfaces are left out.", "known_error": "It usually reads low, and it failed its check on films. For about 55 bulk oxide glasses at room temperature, it gave a median 0.8 of the measured value, and 0.65 to 1.1 for eight in ten. About a quarter of those were measured as diffusivities, which we multiplied by our own heat capacities. For 19 oxide and nitride films the median was 0.8 too, but that range was 0.5 to 1.6, and it predicted the changes between one laboratory's films no better than assuming none. In–Zn and In–Ga–Zn oxides read 0.45 to 0.75, and no oxide of Hf or Zr could be checked. Other temperatures are nearly unchecked, and the cold values can be much lower still, as Si₃N₄'s was at 100 K.", "numerical_tests": "In tests on three to fourteen oxide cells each, other k-points, a higher cutoff or HSE06 moved the value at 300 K by under 2%. Twice the atoms moved Al₂O₃'s by 2%, and SiO₂'s by −1 ± 8%. VASP's force constants, with our own sum, agreed within 3% in two cells.", "at_300_k_w_per_m_k": 0.882, "its_standard_error_over_the_cells": 0.03, "by_cell_at_300_k_w_per_m_k": {"1": 0.917, "2": 0.964, "3": 0.879, "4": 0.77, "5": 0.89, "6": 0.87}, "thermal_diffusivity_at_300_k_mm2_per_s": 0.405, "by_temperature_w_per_m_k": {"100 K": 0.445, "150 K": 0.624, "200 K": 0.743, "250 K": 0.824, "300 K": 0.882, "400 K": 0.958, "500 K": 1.01, "600 K": 1.04}}, "minimum_thermal_conductivity": {"method": "Cahill and Pohl's formula, for comparison, with the speeds of sound from Voigt's averages of VASP's r²SCAN+rVV10 elastic constants. For those a learned potential proposed how the ions follow a strain.", "known_error": "For about 75 oxides and nitrides, the value at 300 K was a median 1.0 times the measured one, and 0.7 to 1.6 for eight in ten. Such cells' Young's moduli average about a fifth under the measured ones, so the speeds are probably a tenth low.", "longitudinal_and_transverse_speeds_km_per_s": [6.27, 3.43], "at_300_k_w_per_m_k": 1.2, "at_high_temperature_w_per_m_k": 1.5}, "thermodynamics": {"method": "Our harmonic sums over the same r²SCAN+rVV10 modes of our DFT code, at constant volume.", "known_error": "They weren't checked against measurements. They leave out anharmonicity, expansion, the glass transition and the configurational entropy.", "heat_capacity_j_per_g_k": {"100 K": 0.314, "150 K": 0.497, "200 K": 0.65, "250 K": 0.776, "300 K": 0.881, "400 K": 1.04, "500 K": 1.15, "600 K": 1.22}, "vibrational_entropy_at_300_k_j_per_k_and_mole_of_atoms": 14.0, "zero_point_energy_mev_per_atom": 107.0}, "vibrations": {"method": "Our sums over the same harmonic r²SCAN+rVV10 modes and Allen–Feldman diffusivities of our DFT code, with the cells pooled. A participation ratio is 1 where all atoms share a mode's energy equally.", "known_error": "They weren't checked against measurements. In four cells of various glasses, VASP's wavenumbers agreed within about 5 cm⁻¹ (root mean square). So small a cell describes the lowest band poorly, and overstates a localised mode's participation ratio.", "columns": ["per cent of the modes", "their mean diffusivity in mm²/s", "per cent of the conductivity at 300 K", "their mean participation ratio at Γ", "per cent of the infrared intensity at Γ, by the Born charges of every cell"], "by_wavenumber_per_cm": {"0 to 100": [4.8, 0.804, 15.9, 0.4, 0.3], "100 to 200": [12.9, 0.581, 29.9, 0.43, 1.4], "200 to 300": [13.3, 0.455, 22.4, 0.4, 3.2], "300 to 400": [11.5, 0.404, 15.4, 0.38, 5.7], "400 to 500": [9.8, 0.308, 8.7, 0.36, 6.0], "500 to 600": [8.4, 0.176, 3.6, 0.3, 5.2], "600 to 700": [8.0, 0.101, 1.6, 0.21, 4.9], "700 to 800": [6.5, 0.097, 1.0, 0.18, 4.6], "800 to 900": [3.3, 0.084, 0.3, 0.16, 3.9], "900 to 1000": [3.8, 0.067, 0.2, 0.13, 5.0], "1000 to 1100": [3.7, 0.079, 0.2, 0.1, 8.0], "1100 to 1200": [3.0, 0.126, 0.2, 0.09, 12.1], "1200 to 1300": [3.2, 0.161, 0.2, 0.11, 11.3], "1300 to 1400": [3.3, 0.154, 0.1, 0.08, 12.3], "1400 to 1500": [3.0, 0.212, 0.1, 0.08, 10.5], "1500 to 1600": [1.4, 0.18, 0.0, 0.06, 4.5], "1900 to 2000": [0.1, 0.015, 0.0, 0.02, 0.2], "2000 to 2100": [0.1, 0.017, 0.0, 0.02, 0.6]}}, "dielectric_response": {"method": "Perturbation theory in r²SCAN+rVV10 by our DFT code, on a shifted 2×2×2 mesh, with the ions' part from the harmonic modes at Γ. One soft mode can dominate that part in a cell, so these are medians over every cell.", "known_error": "These weren't themselves checked against measurements. In 356 oxide cells both constants were a median 2% above those of a method in VASP, whose static constant erred by about 25% against measured oxides. That one was 1.6 to 1.8 times too high for five of nine films with much La or Zr, and only 0.4 to 0.6 of the four highest measured constants, those of Nb₂O₅, SrTa₂O₆, LaLuO₃ and a bismuth borate.", "electronic_dielectric_constant": 2.46, "static_dielectric_constant": 6.48, "mean_born_charges_e": {"B": 2.1, "Mg": 2.04, "O": -1.61, "Si": 3.14}}, "notes_on_the_results": {"caution": ["In these cells, as last relaxed in r²SCAN+rVV10 by our DFT code, boron has only two neighbours within 2 Å at 3 of 126 sites. The learned potential's fast quench often leaves such atoms, which a real glass needn't have. In r²SCAN+rVV10, cells with them typically have a harmonic mode at 1,800 to 2,100 cm⁻¹, which cells without them lack."]}, "run_times": ["r²SCAN+rVV10 relaxation, perturbation theory with a field and Allen–Feldman sums in our DFT code, 6 runs (96 to 101 atoms): 311 to 407 s each on 16 vCPUs (AMD EPYC)."]}